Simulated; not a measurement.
{"formula": "V4OF11", "space_group": "P1", "property": "orbital make-up of the electronic states", "method": {"name": "r²SCAN+U (U = 1 eV on V), with Löwdin's projections of the states", "program": "our DFT code", "known_error": "In our tests on eleven compounds of Cr to Ni, VASP's U, which acts on other orbitals than our DFT code's, gave the d states 1 to 9 points more of the valence edge, in one made the lowest empty state another band's, and moved the d states' centre up by up to 0.4 eV and the anion's p down by up to 0.6 in the five where those were compared, while another choice of orbitals often changes a share by 10 to 60% of itself."}, "notes": ["Our DFT code projects the states on free atoms' orbitals, made orthogonal by Löwdin's method, and our own script averages over energy, so counts and shares are approximate.", "A shell's centre is the mean energy of the middle 80% of its filled states, over all its element's atoms, and its marks are the means around their 10% and 90% points. Its count includes its share of the bonds, so a formally empty shell has one too.", "What a shell has below the lowest energy that is counted, as in the 2s bands of N, O and F, is left out, so its count can be short.", "Energies are from the valence-band top, and states are counted down to −12 eV. A shell may have gaps between its marks, so its centre is a mean and needn't be a level. Weight in a distant band can pull a mark far out, and the centre too.", "The U lowers the filled states of the shell that it acts on and raises the empty ones, so these figures depend on its size.", "The shares of the highest filled and the lowest empty state are means over any states that are degenerate with them. Those within 0.3 eV can differ, since a flatter band nearby can outweigh that state.", "The rest of the states lies in shells that aren't named, such as most elements' outer s, or in no orbital, as between the atoms. Most metals' empty p shells aren't projected on, so their neighbours' counts and shares take in part of that weight.", "The remaining notes are on the crystal's structure and ground state.", "In our tests on five chlorides and bromides, the gap in r²SCAN with a U was up to 1.5 eV too narrow. We have tested no fluoride, whose gap may be several eV too narrow.", "r²SCAN+U can choose the wrong magnetic order, or give one to a crystal that really has none."], "caution": "The crystal's structure or ground state is in some doubt; see the notes after the results.", "structure": {"cell": {"a": 5.091, "b": 5.315, "c": 8.866, "alpha": 73.92, "beta": 90.13, "gamma": 61.97}, "sites": [["V", "1a", 0, 0, 0], ["V", "1a", 0.2309, 0.4731, 0.7569], ["V", "1a", 0.4855, 0.9817, 0.499], ["V", "1a", 0.739, 0.4852, 0.2492], ["O", "1a", 0.1377, 0.2233, 0.9256], ["F", "1a", 0.1796, 0.2208, 0.3182], ["F", "1a", 0.2154, 0.7208, 0.8818], ["F", "1a", 0.2434, 0.2377, 0.6271], ["F", "1a", 0.2955, 0.7344, 0.1842], ["F", "1a", 0.3201, 0.724, 0.5735], ["F", "1a", 0.6537, 0.2205, 0.8275], ["F", "1a", 0.6703, 0.2296, 0.4288], ["F", "1a", 0.7368, 0.7207, 0.376], ["F", "1a", 0.7437, 0.2311, 0.128], ["F", "1a", 0.8066, 0.7365, 0.0716], ["F", "1a", 0.8075, 0.7402, 0.6792]], "relaxed_in": "r²SCAN+U (U = 1 eV on V)", "starting_structure": "a calculated one from the Materials Project"}, "values": {"filled_shells": {"V 3d": {"electrons_per_atom": 2.9, "centre_eV": -2.87, "lower_mark_eV": -6.6, "upper_mark_eV": -0.1}, "O 2p": {"electrons_per_atom": 4.6, "centre_eV": -4.0, "lower_mark_eV": -5.9, "upper_mark_eV": -3.0}, "F 2p": {"electrons_per_atom": 5.6, "centre_eV": -5.06, "lower_mark_eV": -6.7, "upper_mark_eV": -3.8}}, "shares_within_0.3_eV_of_the_valence_band_top_percent": {"V 3d": 80, "F 2p": 18, "O 2p": 1, "the rest": 2}, "shares_within_0.3_eV_of_the_conduction_band_bottom_percent": {"V 3d": 85, "F 2p": 10, "O 2p": 3, "the rest": 2}, "shares_of_the_highest_filled_state_percent": {"V 3d": 78, "F 2p": 19, "O 2p": 1, "the rest": 2}, "shares_of_the_lowest_empty_state_percent": {"V 3d": 86, "F 2p": 10, "O 2p": 1, "the rest": 2}, "other_spins_edge_below_the_valence_band_top_eV": 3.01, "other_spins_edge_above_the_conduction_band_bottom_eV": 1.12, "top_and_bottom_have_opposite_spins": false}, "ground_state": {"method": "r²SCAN+U", "program": "our DFT code", "energy_above_hull_meV_per_atom": 0, "magnetic_order": "ferromagnetic"}, "notes_on_the_results": {"notes": ["The remaining notes are on the crystal's structure and ground state.", "The electrons with a U may settle in several states, and this is the lowest that a search found in this cell."]}, "run_times": {"this_property": ["Our DFT code, r²SCAN+U single point with density of states (16 atoms, 108 k-points, 1,183-point k-mesh for the density of states, spin-polarised): 2.9 min on 16 vCPUs (AMD EPYC)."]}}